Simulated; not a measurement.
{"formula": "PtSb2", "space_group": "Pa-3", "property": "the elastic constants, and the bulk, shear and Young's moduli, in HSE06+D3", "method": {"name": "small strains in HSE06, starting from the crystal as relaxed in HSE06+D3", "program": "dft", "run_in": "HSE06+D3", "as_run": ["The DFT code strained the relaxed crystal in HSE06+D3. Its stresses aren't corrected for its coarse k-mesh, since r²SCAN may not hold this insulator's state."], "in_general": "The crystal is relaxed in HSE06, with D3 dispersion if its ground state is in HSE06+D3 or has layers, chains or molecules, and strained slightly along each independent direction, in its magnetic order. Each cell's atoms are relaxed on a coarse k-mesh, and r²SCAN's change of stress on a fine one corrects for that, except in magnetic, correlated or nearly gapless insulators. The moduli are Hill's means at 0 K. The DFT code relaxes the crystal and each strained cell's atoms, and gives the stresses. Our own scripts combine them and fit the constants."}, "notes": ["The DFT code strained the relaxed crystal in HSE06+D3. Its stresses aren't corrected for its coarse k-mesh, since r²SCAN may not hold this insulator's state."], "structure": {"cell": {"a": 6.37}, "sites": [["Pt", "4a", 0, 0, 0], ["Sb", "8c", 0.3751, 0.3751, 0.3751]], "relaxed_in": "HSE06+D3", "starting_structure": "a measured one from the Crystallography Open Database"}, "values": {"bulk_modulus_in_HSE06+D3_in_GPa": 143, "shear_modulus_in_HSE06+D3_in_GPa": 81, "Young's_modulus_in_HSE06+D3_in_GPa": 205}, "notes_on_the_results": {"notes": ["Elastic constants in GPa (atoms relaxed under strains of about 1%): C₁₁ = 290, C₁₂ = 68.7, C₄₄ = 66.1.", "A polycrystal, by Hill's mean: bulk modulus 143 GPa, shear modulus 81.4 GPa, Young's modulus 205 GPa, Poisson's ratio 0.26."]}, "run_times": {"this_calculation": ["HSE06+D3 relaxation in a fixed cell for the elastic constants, 3 runs (12 atoms, 32 k-points): from 73 s (3 steps) to 5.5 min (5 steps) on 16 vCPUs, summing to 11 min."]}}